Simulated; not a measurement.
{"formula": "Sr2Rh3IrSb4", "space_group": "P-4m2", "property": "surface energy and work function", "of": {"face": "(0 0 1)", "terminations": ["Sr, with Rh at 1.36 Å beneath it as cut", "Sb, with RhIr at 1.37 Å beneath it as cut"]}, "method": {"name": "r²SCAN on a slab", "program": "dft", "known_error": "In our r²SCAN tests on four faces of Fe and Ni, work functions were 0.25 to 1.0 eV too low, and Fe's mean surface energy matched measurement; other magnets' are untested."}, "notes": ["The slab was started in the crystal's magnetic order, and no other was tried at the face.", "The surface stress is rough: in our test on one face of a metal, it went from 0.8 to 1.9 N/m with the mesh and the thickness.", "The moments are sizes, for each element's outermost atoms, however deep those lie. Each is within a sphere whose radius is about 0.4 of its atom's shortest bond, so a change in that bond at the face changes the value by that alone.", "The cut breaks 19.2 Sr–Sb (3.47 Å), 9.6 Sr–Ir (3.49 Å), 9.6 Sr–Rh (3.49 Å) and 4.8 Rh–Sb (2.63 Å) bonds per nm², for the two new faces together.", "The slab's two sides differ, so its energy and stress are their means, and any pair of numbers is in the order of the terminations.", "The slab is bare and stoichiometric. A learned potential (PET-OMat) chose its cut and starting positions, from which r²SCAN relaxed it, with its middle held. A reconstruction may have been missed, and no other thickness was tried.", "The values leave out spin–orbit coupling.", "The remaining notes are on the crystal's structure and ground state.", "The magnetic orders were compared without spin–orbit coupling, which is strong on Rh, and can change which is lowest."], "caution": "The crystal's structure or ground state is in some doubt; see the notes after the results.", "structure": {"cell": {"a": 4.559, "c": 10.622}, "sites": [["Sr", "2g", 0, 0.5, 0.249], ["Rh", "1a", 0, 0, 0], ["Rh", "2g", 0, 0.5, 0.623], ["Ir", "1b", 0.5, 0.5, 0], ["Sb", "1c", 0.5, 0.5, 0.5], ["Sb", "1d", 0, 0, 0.5], ["Sb", "2g", 0, 0.5, 0.8708]], "relaxed_in": "r²SCAN", "starting_structure": "a calculated one from the Alexandria database", "slab": {"atoms": 20, "thickness_A": 21.2, "surface_cell": {"a": 4.56, "b": 4.56, "gamma": 90.0}}}, "values": {"mean_surface_energy_J_per_m2": 1.07, "work_function_eV": [2.21, 4.39], "mean_tensile_surface_stress_averaged_over_directions_N_per_m": 0.3, "outer_atoms_move_out_from_slab_middle_A": [{"Sr": -0.2}, {"Sb": -0.1}], "moment_within_spheres_of_topmost_atoms_μB": [{"Rh": 0.0}, {"Rh": 0.2}], "their_moment_within_spheres_in_the_crystal_μB": [{"Rh": 0.01}, {"Rh": 0.34}]}, "ground_state": {"method": "r²SCAN", "program": "dft", "energy_above_hull_meV_per_atom": 12, "magnetic_order": "antiferromagnetic", "kind_of_order_is_decided_in_this_method": false}, "notes_on_the_results": {"notes": ["Another cut of this face gives 1.04 J/m², as the mean of its two sides.", "The remaining notes are on the crystal's structure and ground state.", "The magnetic order is undecided, since the lowest states are too close to rank with confidence. DFT often gives a metal weak moments that the real one lacks, so this one's may not be real."]}, "run_times": {"this_property": ["The learned potential PET-OMat, first guess at the structure, which DFT may not use (20 atoms): 11 s on 4 vCPUs (AMD EPYC).", "The learned potential PET-OMat, screening and relaxations of candidate slabs, 3 runs (at most 96 atoms): from 57 s (1 face) to 3.0 min (9 faces) on 16 vCPUs (AMD EPYC), summing to 5.0 min.", "r²SCAN relaxation in a fixed cell, 8 runs (spin-polarised, cell with vacuum): from 89 s (20 atoms, 64 k-points, 5 steps) to 7.5 min (60 atoms, 16 k-points, 5 steps) on 16 vCPUs, summing to 40 min.", "r²SCAN single point, 11 runs: from 37 s (20 atoms, 540 k-points) to 7.6 min (40 atoms, 288 k-points, spin-polarised) on 16 vCPUs, summing to 41 min.", "Together these used 23 vCPU-hours.", "These runs were for 5 cuts of its faces together."]}}